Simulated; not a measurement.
{"formula": "Rb3Pb2PaO6", "space_group": "P-3m1", "property": "refractive index and optical absorption", "method": {"name": "r²SCAN by independent particles, moved to HSE06's gap, without excitons, local fields, phonons or spin–orbit coupling", "program": "dft", "known_error": "In our tests on 54 crystals with direct gaps over 1.2 eV, it missed the refractive index measured below the gap by 3% on average, while Abbe numbers were about a quarter too high, and absorption near the edge was often only half the measured."}, "notes": ["If p, d or f levels of Pb and Pa form a band edge, spin–orbit coupling mixes them, which can brighten a weak or forbidden transition, though not one that parity forbids. r²SCAN misplaces the f levels of Pa, so the transitions from or to them are unreliable.", "The onsets share the error of HSE06's gap. In our three tests on gaps that end in an empty f level, HSE06 without spin–orbit coupling lay 0 to 1.1 eV above the measured optical gap.", "Coordinates of k are in the reciprocal axes of the conventional cell.", "The remaining notes are on the crystal's structure and ground state.", "Few compounds of Pa have been made, so a missing competing phase is likelier than usual.", "Where empty 5f levels set the gap, that in r²SCAN can be far narrower than a hybrid functional's, and we haven't tested it against measurement.", "With spin–orbit coupling a gap in r²SCAN is usually too narrow, so it needn't be nearer the real one than the gap without."], "caution": "Some of these results are doubtful; see the notes after them.", "structure": {"cell": {"a": 6.252, "c": 7.477}, "sites": [["Rb", "1a", 0, 0, 0], ["Rb", "2d", "1/3", "2/3", 0.3553], ["Pb", "2d", "1/3", "2/3", 0.8252], ["Pa", "1b", 0, 0, 0.5], ["O", "6i", 0.1633, 0.8367, 0.6709]], "relaxed_in": "r²SCAN", "starting_structure": "a calculated one from the Alexandria database"}, "values": {"refractive_index_at_long_wavelengths": 2.01, "electronic_permittivity": 4.02, "refractive_index_at_589_nm": 2.08, "refractive_index_at_589_nm_by_polarisation": {"across c": 2.1, "along c": 2.05}, "birefringence_at_long_wavelengths": 0.037, "birefringence_at_589_nm": 0.053, "abbe_number": 17, "onset_of_direct_absorption_at_1_per_μm_eV": 3.92, "onset_above_band_gap_eV": 0.16, "onset_of_direct_absorption_at_10_per_μm_eV": 3.99, "direct_absorption_at_589_nm_per_μm": 0, "efficiency_of_an_ideal_solar_cell_0.5_μm_thick_by_direct_absorption_percent": 0.1}, "ground_state": {"method": "r²SCAN", "program": "dft", "energy_above_hull_meV_per_atom": 0, "magnetic_order": "none"}, "notes_on_the_results": {"notes": ["Every transition is moved up by 0.70 eV, which makes the least direct gap 3.92 eV, as in HSE06. The band gap in HSE06 is 3.75 eV, and without phonons nothing is absorbed between the two.", "The transition across r²SCAN's least direct gap, at a point near k = (0.42, 0.17, 0.5), is weak: its Kane energy 2|p|²/m is 0.26 eV, as a mean over polarisations (0.39 across c and 0.00 along c). The first transition at that point whose mean Kane energy is 1 eV or more lies 2.19 eV higher. But absorption is strong just above that gap, so the transition across the least direct gap doesn't describe the edge.", "Up to 11 eV, the mean ε₂, smoothed by 0.1 eV, has peaks of 4.0 at 4.5 eV, 5.0 at 6.8 eV and 2.6 at 9.4 eV.", "Spin–orbit coupling, which is left out, narrows the least direct gap by 0.09 eV, and may move the onsets by as much."]}, "run_times": {"this_property": ["HSE06 single point with band energies (12 atoms, 18 k-points, bands at 5 k-points): 37 s on 16 vCPUs (Intel Xeon).", "r²SCAN single point with independent-particle optics (12 atoms, 100 k-points, 113 bands, k·p interpolation between the k-points): 60 s on 4 vCPUs (Intel Xeon).", "r²SCAN single point with independent-particle optics (12 atoms, 100 k-points, 1 k-point for the optics, 35 empty bands): 20 s on 4 vCPUs (Intel Xeon).", "Together these used 15 vCPU-minutes."]}}